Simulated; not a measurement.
{"formula": "C35H38O5", "space_group": "P1", "property": "band gap", "method": {"name": "HSE06, without phonons or spin–orbit coupling, but for the values that name the coupling", "program": "dft", "known_error": "In our tests on crystals of molecules or rare-gas atoms, HSE06's gap was 2 to 4.6 eV narrower than our G₀W₀'s and 3.8 narrower than one measured band gap, though 0.3 above one edge of absorption."}, "notes": ["Coordinates of k are in the reciprocal axes of the conventional cell."], "values": {"band_gap_eV": 5.01, "gap_type": "indirect, but nearly direct", "valence_top_at": "zone-boundary point k = (0, 0.5, 0.5)", "conduction_bottom_at": "zone-boundary point k = (0.5, 0.5, 0)", "least_direct_gap_eV": 5.03, "least_direct_gap_at": "zone-boundary point k = (0, 0.5, 0)", "band_gap_with_spin_orbit_eV": 5.01}, "structure": {"cell": {"a": 8.031, "b": 9.713, "c": 9.805, "alpha": 79.74, "beta": 69.76, "gamma": 66.63}, "sites": [["C", "1a", 0, 0, 0], ["C", "1a", 0.0024, 0.144, 0.4316], ["C", "1a", 0.0701, 0.9386, 0.846], ["C", "1a", 0.0975, 0.2502, 0.4376], ["C", "1a", 0.1305, 0.3587, 0.1777], ["C", "1a", 0.1695, 0.9479, 0.0595], ["C", "1a", 0.1825, 0.8425, 0.1761], ["C", "1a", 0.1608, 0.7661, 0.8432], ["C", "1a", 0.2352, 0.2733, 0.2901], ["C", "1a", 0.2894, 0.7135, 0.6887], ["C", "1a", 0.3412, 0.7906, 0.2251], ["C", "1a", 0.3181, 1.0015, -0.0055], ["C", "1a", 0.3684, 0.542, 0.6901], ["C", "1a", 0.3735, 0.4686, 0.5779], ["C", "1a", 0.4404, 0.4547, 0.8009], ["C", "1a", 0.451, 0.3125, 0.5756], ["C", "1a", 0.4546, 0.7714, 0.6351], ["C", "1a", 0.4887, 0.8441, 0.1593], ["C", "1a", 0.4756, 0.9507, 0.0443], ["C", "1a", 0.4701, 0.8689, 0.5123], ["C", "1a", 0.5184, 0.299, 0.7986], ["C", "1a", 0.5243, 0.227, 0.6857], ["C", "1a", 0.595, 0.7254, 0.7041], ["C", "1a", 0.6259, 0.9143, 0.4563], ["C", "1a", 0.681, 0.401, 0.1096], ["C", "1a", 0.7507, 0.7704, 0.6487], ["C", "1a", 0.7561, 0.2449, 0.1085], ["C", "1a", 0.768, 0.8637, 0.5232], ["C", "1a", 0.7621, 0.4863, -0.003], ["C", "1a", 0.8452, 0.4949, 0.3852], ["C", "1a", 0.9121, 0.1714, 0.9935], ["C", "1a", 0.916, 0.4141, 0.8812], ["C", "1a", 0.9518, 0.4026, 0.4946], ["C", "1a", 0.978, 0.5033, 0.2361], ["C", "1a", 0.9885, 0.2585, 0.8788], ["H", "1a", 0.0243, 0.4672, 0.5164], ["H", "1a", 0.0098, 0.6543, 0.98], ["H", "1a", 0.0679, 0.8013, 0.2316], ["H", "1a", 0.0612, 0.2909, 0.1567], ["H", "1a", 0.1088, 0.0374, 0.387], ["H", "1a", 0.1069, 0.2067, 0.7857], ["H", "1a", 0.0786, 0.8624, 0.6263], ["H", "1a", 0.1807, 0.1985, 0.5139], ["H", "1a", 0.1752, 0.9855, 0.7747], ["H", "1a", 0.2271, 0.3806, 0.0739], ["H", "1a", 0.2468, 0.7241, 0.9176], ["H", "1a", 0.3136, 0.3377, 0.3033], ["H", "1a", 0.3458, 0.7122, 0.3185], ["H", "1a", 0.3108, 0.0858, 0.9059], ["H", "1a", 0.3145, 0.5346, 0.4928], ["H", "1a", 0.3406, 0.1656, 0.2469], ["H", "1a", 0.3627, 0.905, 0.4576], ["H", "1a", 0.4371, 0.5065, 0.8914], ["H", "1a", 0.4552, 0.2569, 0.4871], ["H", "1a", 0.577, 0.2346, 0.8845], ["H", "1a", 0.6114, 0.8046, 0.1984], ["H", "1a", 0.5864, 0.1057, 0.6825], ["H", "1a", 0.5873, 0.9965, -0.0036], ["H", "1a", 0.5594, 0.4565, 0.1997], ["H", "1a", 0.5876, 0.65, 0.7997], ["H", "1a", 0.6392, 0.9854, 0.3575], ["H", "1a", 0.6938, 0.179, 0.1971], ["H", "1a", 0.7058, 0.6077, -0.0005], ["H", "1a", 0.755, 0.4389, 0.3758], ["H", "1a", 0.753, 0.6079, 0.4207], ["H", "1a", 0.8608, 0.7301, 0.7017], ["H", "1a", 0.8471, 0.9213, 0.8333], ["H", "1a", 0.8477, 0.3886, 0.5976], ["H", "1a", 0.8913, 0.8964, 0.4778], ["H", "1a", 0.9025, 0.8424, 0.1107], ["H", "1a", 0.9162, 0.1221, 0.5405], ["H", "1a", 0.9086, 0.1899, 0.3629], ["H", "1a", 0.9813, 0.4788, 0.7928], ["O", "1a", 0.0129, 0.7077, 0.8852], ["O", "1a", 0.1773, 0.7667, 0.5922], ["O", "1a", 0.8527, 0.95, 0.0922], ["O", "1a", 0.9169, 0.9876, 0.7856], ["O", "1a", 0.9636, 0.6237, 0.166]], "relaxed_in": "r²SCAN+rVV10", "starting_structure": "a measured one from the Crystallography Open Database"}, "ground_state": {"method": "r²SCAN+rVV10", "program": "dft", "energy_above_hull_meV_per_atom": 156, "band_gap_eV": 4.06, "magnetic_order": "none"}, "notes_on_the_results": {"notes": ["Spin–orbit coupling doesn't change the gap in r²SCAN on this structure, and so is taken not to change HSE06's.", "The remaining notes are on the crystal's structure and ground state.", "Its volume ends 6% smaller than in the measured structure from which it began. The calculation leaves out thermal and zero-point expansion."]}, "run_times": {"this_property": ["HSE06 single point with band energies (78 atoms, 12 k-points, bands at 7 k-points): 63 s on 32 vCPUs (Intel Xeon).", "r²SCAN single point, 2 runs (78 atoms): 20 s (18 k-points) and 36 s (75 k-points) on 16 vCPUs.", "r²SCAN single point with band energies, 3 runs (78 atoms, 18 k-points): from 41 s (bands at 15 k-points) to 69 s (bands at 60 k-points) on 16 vCPUs (Intel Xeon), summing to 3.0 min.", "r²SCAN+SOC single point with band energies (78 atoms, 18 k-points, with a search for the band edges over many further k-points): 3.7 min on 16 vCPUs (Intel Xeon).", "Together these used 2.6 vCPU-hours.", "Of these, the runs added for a study of the band edges with spin–orbit coupling (methods run: r²SCAN, r²SCAN+SOC) used 2.0 vCPU-hours.", "A calculation may also rest on runs that weren't added for it."]}}